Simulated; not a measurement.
{"formula": "CaYAuSi3", "space_group": "Fmmm", "property": "Bader charges", "method": {"name": "r²SCAN, with Bader's analysis of the density", "program": "our DFT code", "known_error": "In our tests on over 100 crystals, our DFT code's and VASP's mean charges of an element differed by 0.01 e in the median, and by about 0.3 e at most, in perchlorates, where our DFT code's match a calculation with all the electrons."}, "notes": ["A Bader charge is not an oxidation state: in a salt it's usually smaller, and in an alloy it also counts how the atoms share the space.", "Our own script averages the atoms' charges, and gives any maximum of the density on a bond between two like atoms of a non-metal or metalloid to those atoms.", "Electrons between the atoms, as in an electride, count as an atom's unless the density has a maximum there.", "The values leave out spin–orbit coupling."], "structure": {"cell": {"a": 8.199, "b": 8.482, "c": 14.134}, "sites": [["Ca", "8h", 0, 0.249, 0], ["Y", "8f", 0.25, 0.25, 0.25], ["Au", "8i", 0, 0, 0.3336], ["Si", "8i", 0, 0, 0.1646], ["Si", "16n", 0.2458, 0, 0.083]], "relaxed_in": "r²SCAN", "starting_structure": "a calculated one from the Open Quantum Materials Database"}, "values": {"mean_charges_e": {"Ca": 1.39, "Y": 1.75, "Au": -1.77, "Si": -0.45}, "mean_basin_volumes_Å3": {"Ca": 13.6, "Y": 16.2, "Au": 28.6, "Si": 21.5}}, "ground_state": {"method": "r²SCAN", "program": "our DFT code", "energy_above_hull_meV_per_atom": 26, "magnetic_order": "none"}, "run_times": {"this_property": ["Our DFT code, r²SCAN single point with Bader charges (12 atoms, 360 k-points): 11 s on 16 vCPUs (AMD EPYC)."]}}